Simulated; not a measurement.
{"formula": "Ti4RhIr3", "space_group": "I4/mmm", "property": "orbital make-up of the electronic states", "method": {"name": "r²SCAN, with Löwdin's projections of the states", "program": "our DFT code", "known_error": "In our tests on 61 crystals, our DFT code and VASP agreed within 0.05 eV on a centre and 1 point on a share nine times in ten, but another choice of orbitals often changes a share by 10 to 60% of itself, and typically moves a centre by 0.1 eV, or by 0.3 for an early metal's d and 0.7 for a metal's p."}, "notes": ["Our DFT code projects the states on free atoms' orbitals, made orthogonal by Löwdin's method, and our own script averages over energy, so counts and shares are approximate.", "A shell's centre is the mean energy of the middle 80% of its filled states, over all its element's atoms, and its marks are the means around their 10% and 90% points. Its count includes its share of the bonds, so a formally empty shell has one too.", "Energies are from the Fermi level, and states are counted down to −12 eV, or −17 for Ti 3d. A shell may have gaps between its marks, so its centre is a mean and needn't be a level. Weight in a distant band can pull a mark far out, and the centre too.", "Densities of states are of both spins, and are converged to about 5%, except beside narrow peaks and in dips. Those at the Fermi level are averaged over about 0.1 eV, so beside a steep edge they take in its tail.", "The rest of the states lies in shells that aren't named, such as most elements' outer s, or in no orbital, as between the atoms. Most metals' empty p shells aren't projected on, so their neighbours' counts and shares take in part of that weight.", "These states are calculated without spin–orbit coupling, which would split Ir 5d."], "values": {"filled_shells": {"Ti 3d": {"electrons_per_atom": 2.8, "centre_eV": -2.81, "lower_mark_eV": -5.3, "upper_mark_eV": -0.3}, "Rh 4d": {"electrons_per_atom": 8.3, "centre_eV": -3.37, "lower_mark_eV": -5.1, "upper_mark_eV": -1.7}, "Ir 5d": {"electrons_per_atom": 8.0, "centre_eV": -3.7, "lower_mark_eV": -5.3, "upper_mark_eV": -1.9}}, "states_at_the_fermi_level_per_eV_per_atom": 0.98, "mean_states_per_eV_per_atom_in_ranges_from_the_fermi_level": {"−1.5 to 0 eV": 0.52, "−0.3 to 0 eV": 0.78, "0 to 0.3 eV": 1.05, "0 to 1.5 eV": 1.29}, "shares_at_the_fermi_level_percent": {"Ti 3d": 67, "Ir 5d": 15, "Rh 4d": 6, "the rest": 12}, "states_at_the_fermi_level_per_eV_per_atom_of_its_element": {"Ti 3d": 1.32, "Rh 4d": 0.46, "Ir 5d": 0.39}}, "structure": {"cell": {"a": 4.144, "c": 13.819}, "sites": [["Ti", "8g", 0, 0.5, 0.1247], ["Rh", "2a", 0, 0, 0], ["Ir", "2b", 0, 0, 0.5], ["Ir", "4e", 0, 0, 0.2483]], "relaxed_in": "r²SCAN", "starting_structure": "a calculated one from the Alexandria database"}, "ground_state": {"method": "r²SCAN", "program": "our DFT code", "energy_above_hull_meV_per_atom": 21, "magnetic_order": "none"}, "notes_on_the_results": {"notes": ["Within 1.5 eV of the Fermi level the density of states, per eV and atom and averaged over about 0.1 eV, is highest (1.80) at the upper end of that range. Within 1.5 eV of the Fermi level it is lowest (0.40) at −0.80 eV."]}, "run_times": {"this_property": ["Our DFT code, r²SCAN single point with density of states (8 atoms, 9×9×9 k-mesh, 17×17×17 k-mesh for the density of states): 23 s on 16 vCPUs (AMD EPYC)."]}}